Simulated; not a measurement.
{"formula": "Co3O4", "space_group": "Fd-3m", "property": "relaxed structure and ground state", "method": {"name": "r²SCAN+D3", "program": "dft", "in_general": "The crystal is relaxed with density functional theory in a plane-wave PAW code, using r²SCAN+D3, with spin. That is r²SCAN, a meta-GGA functional, with the D3(BJ) correction for dispersion forces. DFT starts from a learned potential's guess (PET-MAD or PET-OMat) where that lies near the starting structure, and from the starting structure too where the guess goes far. A few collinear magnetic orders are tried wherever a moment survives, and the relaxation keeps the starting symmetry unless such an order lowers it. All this is at 0 K, for perfectly ordered crystals, without zero-point energy, spin–orbit coupling or a Hubbard U. D3 adds an attraction between pairs of atoms, whose strength goes by their elements and their numbers of neighbours. It is used with Becke–Johnson damping and without its three-body term. D4 has one, but its pair terms differ too, since they depend on charges and have other fitted numbers. In the binding between layers, chains or molecules, that difference outweighed the triples in about half of 38 crystals that we compared. For some elements the pairs' strength can change abruptly with the number of neighbours, which put steps of up to 75 meV per atom in the energies of their measured crystals as we scaled the cells. Such steps turned up with Cr, Mn, Fe, Co, Ni, Ge, Mo, Tc, Ru, Pd, In, Sn, W, Re, Tl and Pb, though seldom with some of them."}, "notes": ["The dispersion term of r²SCAN+D3 can change abruptly with an atom's number of neighbours. As we scaled measured crystals' cells, this put steps of up to 15 meV per atom in the energies of some with Co. We didn't check this crystal or its elements' references for such a step. One could make its cell and energy wrong."], "caution": "Some of these results are doubtful; see the notes after them.", "structure": {"origin_choice": 2, "cell": {"a": 8.024}, "sites": [["Co", "8a", 0.125, 0.125, 0.125], ["Co", "16d", 0.5, 0.5, 0.5], ["O", "32e", 0.2632, 0.2632, 0.2632]], "relaxed_in": "r²SCAN+D3", "starting_structure": "a measured one from the Crystallography Open Database", "before_relaxation": {"space_group": "Fd-3m", "origin_choice": 2, "cell": {"a": 8.082}, "sites": [["Co", "8a", 0.125, 0.125, 0.125], ["Co", "16d", 0.5, 0.5, 0.5], ["O", "32e", 0.2627, 0.2627, 0.2627]]}}, "values": {"volume_Å3_per_atom": 9.23, "density_g_per_cm3": 6.19, "formation_energy_eV_per_atom": -1.381, "band_gap_eV": 1.27, "least_direct_gap_eV": 1.31, "magnetic_order": "antiferromagnetic", "net_spin_moment_μB_per_formula_unit": 0.0, "largest_atomic_spin_moment_μB": 2.33}, "measured": ["Measured at 301 K: a = 8.082 Å (Physics and Chemistry of Minerals 17, 168, 1990; COD 9005887). The relaxed volume is 2.1% smaller. In the measured cell, the relaxed fractional coordinates put every atom within 0.01 Å of its measured place."], "notes_on_the_results": {"notes": ["Relaxed Co₃O₄: space group Fd-3m, 14 atoms in the primitive cell, 9.23 Å³ per atom, 6.19 g/cm³", "Neighbours: Co1 has 4 O at 1.92 Å [CoO₄ tetrahedron]. Co2 has 6 O at 1.91 Å [CoO₆ octahedron, angles 83 to 97°]. O has 4 Co (3 at 1.91 and 1 at 1.92 Å). The shortest Co–Co distance is 2.84 Å.", "Formation energy: −1.381 eV per atom, from ferromagnetic fcc Co (space group Fm-3m; r²SCAN+D3 puts this form 24 meV per atom lower than hcp Co) and O₂ molecules.", "D3's coefficients for Co aren't steady in this crystal. As its lengths go from 85% to 102%, their change moves D3's energy by 8.2 meV per atom, by the program s-dftd3. In our tests of HSE06+D3, crystals in which it moved by over 8 meV per atom typically came out 2% larger in volume than in r²SCAN+rVV10, and others 3% smaller. So this cell and its energy may be false.", "Magnetism: antiferromagnetic, with no net moment. Spins are opposed in 3/4 of the Co1–Co1 pairs at 3.47 Å. The spins form (111) layers 1.2 to 3.5 Å apart, two up and two down. The moments within atomic spheres, whose radii are about 0.4 of each atom's shortest bond and so grow with it, are Co1 ±2.33, O ±0.06 μB.", "This is the lowest state found from 11 collinear starts. On the structure relaxed from parallel spins, rougher runs with fewer k-points give the states these energies in meV per magnetic atom, by the share of Co1–Co1 pairs that are opposed: this order (3/4 at 3.47 Å), −21; all at 3.47 Å, −17.4; half at 3.47 Å, −16.1; 1/4 at 3.47 Å, −0.8; parallel, 0. With the full k-points, and relaxed only where that promised a gain, this state lies 22 meV per magnetic atom below parallel spins. Relaxing this order promised next to no gain, so its structure is the one to which the parallel start relaxed. The list leaves out the state without moments, which lies at +2022. The atoms that count as magnetic here are 1/3 of the Co.", "Band gap (r²SCAN+D3): 1.27 eV, indirect. The least direct gap is 1.31 eV. That is in the zone of the magnetic cell, which is twice as large as the crystal's primitive cell and folds its bands."], "on_the_method": {"caveats": ["D3's coefficients for Co aren't steady in this crystal. As its lengths go from 85% to 102%, their change moves D3's energy by 8.2 meV per atom, by the program s-dftd3. In our tests of HSE06+D3, crystals in which it moved by over 8 meV per atom typically came out 2% larger in volume than in r²SCAN+rVV10, and others 3% smaller. So this cell and its energy may be false.", "D3's coefficients change steeply with this crystal's size, which may have given it a false cell, energy, modulus or magnetic order."]}}, "run_times": {"this_calculation": ["r²SCAN+D3 single point, 14 runs: from 3 s (14 atoms, 4×4×4 k-mesh, light settings) to 67 s (14 atoms, 5×5×5 k-mesh, spin-polarised, light settings) on 4 vCPUs, summing to 5.7 min.", "r²SCAN+D3 single point (28 atoms, 256 k-points, spin-polarised): 69 s on 16 vCPUs (Intel Xeon).", "r²SCAN+D3 relaxation (14 atoms, 4×4×4 k-mesh, spin-polarised, 5 steps): 36 s on 4 vCPUs (Intel Xeon).", "r²SCAN+D3 single point with band energies, 3 runs (28 atoms, 256 k-points, spin-polarised): from 60 s (bands at 47 k-points) to 83 s (bands at 62 k-points) on 16 vCPUs, summing to 3.5 min.", "s-dftd3, D3 dispersion energies at several volumes (14 atoms): 1 s on 4 vCPUs (AMD EPYC).", "Together these used 1.7 vCPU-hours."]}}